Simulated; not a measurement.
{"material": "Sr₀.₅Pb₀.₅SnO₃/CaZrO₃ on Sr₀.₅Pb₀.₅SnO₃(001)", "family": "junctions of perovskite oxides", "design": {"substrate": "Sr0.5Pb0.5SnO3", "face": "001", "first": "Sr0.5Pb0.5SnO3", "second": "CaZrO3"}, "junction": "Sr₀.₅Pb₀.₅SnO₃/CaZrO₃ on Sr₀.₅Pb₀.₅SnO₃(001)", "structure": "perovskite", "substrate": "Sr₀.₅Pb₀.₅SnO₃", "face": "(001)", "method": {"program": "dft", "version": "0.2.0 for most permittivities and relaxations of superlattices", "settings": "PAW at 520 eV. Each layer is relaxed in r²SCAN as a strained bulk crystal. Its band edges are those of a dielectric-dependent hybrid, which is PBE0 with its share of exact exchange set once to the inverse of the layer's electronic permittivity in r²SCAN. r²SCAN adds the shifts from a finer k-mesh and from spin–orbit coupling. The potentials at the atoms of an r²SCAN superlattice line up the two layers, whose middles are held while the interfaces relax, and the barriers are the mean of its two interfaces'."}, "check_against_measurements": {"summary": "The barrier for holes was compared with five measured junctions (Schafranek et al., 2011; Treske et al., 2015; Baniecki et al., 2017; Kim et al., 2019; Hoffmann et al., 2026), which are too few for a verdict. Two of the five are photoemission values that their authors think 0.3 and 0.4 eV too small, and two more junctions were left out since laboratories disagree. Its mean error was 0.58 eV in a value, more than the measured values' mean size of 0.34 eV, and 0.43 eV in a change between two junctions, which beats predicting no change (0.73 eV) only through one of the five. Two barriers calculated as 1.1 eV were measured as 0.16 and 0.30 eV, and one calculated as −0.54 eV as 0.15 eV. HSE06, which hadn't been chosen beforehand, did better on the same five, with 0.37 eV in a value and 0.16 eV in a change. The barrier for electrons did worse than predicting no change, with a mean error of 1.2 eV on six junctions, whose values were derived from valence offsets and gaps, or from tunnelling fits that their authors call underestimates (Kim et al., 2017 and 2019; Cho et al., 2021). Alloys and the gaps are unchecked.", "properties": {"barrier for holes": {"bar": "missed, with too few cases, an error in a change of 0.43 eV, against a bar of 0.35 and 0.73 for predicting no change, and an error in a value of 0.58 eV, against a bar of 0.17", "least_change_taken_as_resolved": "0.75 eV"}}, "failed": {"barrier for electrons": "an error in a change of 0.83 eV, against a bar of 0.13 and 0.27 for predicting no change"}}, "warnings": "An alloy is one small ordered cell, the interfaces are undoped, and the atoms don't vibrate. Whether a layer could be grown, or would relax its strain, separate or take another structure, is untested. Each bulk layer keeps a centre of inversion, so a ferroelectric is calculated unpolarised. The superlattice's free planes can polarise. In five junctions with a titanate, barring their moves in the plane changed the r²SCAN line-up by up to 0.05 eV. Relaxed in the DFT code's r²SCAN, eleven alloys' lattice constants lay from 0.1% below to 0.8% above the interpolated ones, so an alloy's strains can be out by that much. Two B cations in equal amounts are in rock-salt order, whose gap may be far from a random alloy's. The layers share an AO plane at one interface and a BO₂ plane at the other, and the barriers are the mean of the two. Those planes leave no charge even where the cations' valences differ, so any electron gas is left out.", "definitions": "The barrier for electrons is the second layer's conduction edge less the first's, and that for holes is the first's valence edge less the second's. Of the four methods, the last is the result, and the only one that the check against measurements speaks of. The substrate only sets the lattice in the plane. Strain is positive under tension, against a lattice that in an alloy is interpolated linearly between calculated ones.", "barriers_from_the_first_layer_into_the_second_eV": {"r²SCAN": {"electrons": 1.597, "holes": 0.599}, "HSE06": {"electrons": 1.814, "holes": 0.759}, "dielectric-dependent hybrid": {"electrons": 1.906, "holes": 0.881}, "that hybrid with spin–orbit coupling": {"electrons": 1.915, "holes": 0.876}}, "calculated_alignment": "straddling (type I)", "layers": [{"material": "Sr₀.₅Pb₀.₅SnO₃", "is_an_ordered_model_of_an_alloy": true, "strains_along_the_cell_vectors_in_the_plane_percent": [0.0, 0.0], "principal_strains_in_the_plane_percent": [-0.0, -0.0], "strain_along_the_growth_percent": -0.04, "mean_bonds_A": {"Sn–O": 2.064}, "mean_B_O_B_angles_degrees": {"in the plane": 159.1, "across the plane": 158.7}, "electronic_permittivity_r2scan": 4.73, "share_of_exact_exchange": 0.211, "orbitals_of_the_edges_r2scan": {"valence": {"O 2p": 0.749, "Sn 5p": 0.009, "Pb 6s": 0.234}, "conduction": {"O 2s": 0.147, "O 2p": 0.262, "Sn 5s": 0.53, "Sr 5s": 0.016, "Pb 6s": 0.041}}, "gap_eV": {"r²SCAN": 2.227, "HSE06": 2.91, "dielectric-dependent hybrid": 3.304, "that hybrid with spin–orbit coupling": 3.29}, "structure_before_relaxing_A": {"symbols": ["O", "O", "O", "O", "O", "O", "O", "O", "O", "O", "O", "O", "Sn", "Sn", "Sn", "Sn", "Sr", "Pb", "Sr", "Pb"], "cell": [[5.741, 0.0, 0.0], [0.0, 5.741, 0.0], [0.0, 0.0, 8.119]], "positions": [[1.291725, 1.578775, -0.202975], [4.162225, 1.291725, 0.202975], [1.578775, 4.449275, -0.202975], [4.449275, 4.162225, 0.202975], [0.28705, 0.0, 2.02975], [2.58345, 2.8705, 2.02975], [1.291725, 1.578775, 4.262475], [4.162225, 1.291725, 3.856525], [1.578775, 4.449275, 4.262475], [4.449275, 4.162225, 3.856525], [-0.28705, 0.0, 6.08925], [3.15755, 2.8705, 6.08925], [0.0, 0.0, 0.0], [2.8705, 2.8705, 0.0], [0.0, 0.0, 4.0595], [2.8705, 2.8705, 4.0595], [2.8705, 0.0, 2.02975], [0.0, 2.8705, 2.02975], [2.8705, 0.0, 6.08925], [0.0, 2.8705, 6.08925]]}, "structure_after_relaxing_A": {"symbols": ["O", "O", "O", "O", "O", "O", "O", "O", "O", "O", "O", "O", "Sn", "Sn", "Sn", "Sn", "Sr", "Pb", "Sr", "Pb"], "cell": [[5.741, 0.0, 0.0], [0.0, 5.741, 0.0], [0.0, 0.0, 8.115604]], "positions": [[1.287262, 1.582371, 7.800512], [4.112065, 1.24575, 0.253524], [1.628935, 4.49525, 7.86208], [4.453738, 4.158629, 0.315092], [0.378753, 0.066716, 2.028901], [2.495457, 2.912011, 2.028901], [1.287262, 1.582371, 4.372894], [4.112065, 1.24575, 3.804278], [1.628935, 4.49525, 4.311326], [4.453738, 4.158629, 3.74271], [5.362247, -0.066716, 6.086703], [3.245543, 2.828989, 6.086703], [0.0, 0.0, -0.0], [2.8705, 2.8705, -0.0], [0.0, 0.0, 4.057802], [2.8705, 2.8705, 4.057802], [2.8963, -0.130599, 2.028901], [-0.04305, 2.775096, 2.028901], [2.8447, 0.130599, 6.086703], [0.04305, 2.965904, 6.086703]]}}, {"material": "CaZrO₃", "is_an_ordered_model_of_an_alloy": false, "strains_along_the_cell_vectors_in_the_plane_percent": [1.23, 1.23], "principal_strains_in_the_plane_percent": [1.23, 1.23], "strain_along_the_growth_percent": -0.74, "mean_bonds_A": {"Zr–O": 2.109}, "mean_B_O_B_angles_degrees": {"in the plane": 147.4, "across the plane": 143.3}, "electronic_permittivity_r2scan": 4.26, "share_of_exact_exchange": 0.235, "orbitals_of_the_edges_r2scan": {"valence": {"O 2p": 0.991, "Zr 4p": 0.009}, "conduction": {"O 2p": 0.029, "Zr 4d": 0.971}}, "gap_eV": {"r²SCAN": 4.423, "HSE06": 5.483, "dielectric-dependent hybrid": 6.091, "that hybrid with spin–orbit coupling": 6.081}, "structure_before_relaxing_A": {"symbols": ["O", "O", "O", "O", "O", "O", "O", "O", "O", "O", "O", "O", "Zr", "Zr", "Zr", "Zr", "Ca", "Ca", "Ca", "Ca"], "cell": [[5.741, 0.0, 0.0], [0.0, 5.741, 0.0], [0.0, 0.0, 7.961183]], "positions": [[1.291725, 1.578775, -0.19903], [4.162225, 1.291725, 0.19903], [1.578775, 4.449275, -0.19903], [4.449275, 4.162225, 0.19903], [0.28705, 0.0, 1.990296], [2.58345, 2.8705, 1.990296], [1.291725, 1.578775, 4.179621], [4.162225, 1.291725, 3.781562], [1.578775, 4.449275, 4.179621], [4.449275, 4.162225, 3.781562], [-0.28705, 0.0, 5.970888], [3.15755, 2.8705, 5.970888], [0.0, 0.0, 0.0], [2.8705, 2.8705, 0.0], [0.0, 0.0, 3.980592], [2.8705, 2.8705, 3.980592], [2.8705, 0.0, 1.990296], [0.0, 2.8705, 1.990296], [2.8705, 0.0, 5.970888], [0.0, 2.8705, 5.970888]]}, "structure_after_relaxing_A": {"symbols": ["O", "O", "O", "O", "O", "O", "O", "O", "O", "O", "O", "O", "Zr", "Zr", "Zr", "Zr", "Ca", "Ca", "Ca", "Ca"], "cell": [[5.741, 0.0, 0.0], [0.0, 5.741, 0.0], [0.0, 0.0, 7.960471]], "positions": [[1.157797, 1.712685, 7.514912], [4.028297, 1.157815, 0.445559], [1.712703, 4.583185, 7.514912], [4.583203, 4.028315, 0.445559], [0.616204, 0.234391, 1.990118], [2.254296, 3.104891, 1.990118], [1.157797, 1.712685, 4.425795], [4.028297, 1.157815, 3.534676], [1.712703, 4.583185, 4.425795], [4.583203, 4.028315, 3.534676], [5.124796, -0.234391, 5.970354], [3.486704, 2.636109, 5.970354], [0.0, -0.0, 0.0], [2.8705, 2.8705, 0.0], [-0.0, 0.0, 3.980236], [2.8705, 2.8705, 3.980236], [2.931278, -0.259809, 1.990118], [-0.060778, 2.610691, 1.990118], [2.809722, 0.259809, 5.970354], [0.060778, 3.130309, 5.970354]]}}], "superlattice": {"thicknesses_A": {"CaZrO₃": 21.9, "Sr₀.₅Pb₀.₅SnO₃": 26.4}, "atoms_held": [1, 3, 6, 8, 11, 14, 17, 20, 23, 26, 29, 31, 34, 36, 39, 42, 45, 48, 51, 53, 56, 59, 63, 66, 70, 73, 76, 79, 82, 85, 89, 92, 95, 98, 102, 105, 108, 111, 115, 118], "structure_before_relaxing_A": {"symbols": ["O", "O", "O", "O", "O", "O", "O", "O", "O", "O", "O", "O", "O", "O", "O", "O", "O", "O", "O", "O", "O", "O", "O", "O", "O", "O", "O", "O", "O", "O", "O", "O", "O", "Zr", "Zr", "Zr", "Zr", "Zr", "Zr", "Zr", "Zr", "Zr", "Zr", "Zr", "Ca", "Ca", "Ca", "Ca", "Ca", "Ca", "Ca", "Ca", "Ca", "Ca", "Ca", "O", "O", "O", "O", "O", "O", "O", "O", "O", "O", "O", "O", "O", "O", "O", "O", "O", "O", "O", "O", "O", "O", "O", "O", "O", "O", "O", "O", "O", "O", "O", "O", "O", "O", "O", "O", "O", "O", "O", "Sn", "Sn", "Sn", "Sn", "Sn", "Sn", "Sn", "Sn", "Sn", "Sn", "Sn", "Sn", "Sn", "Sr", "Sr", "Sr", "Pb", "Pb", "Pb", "Sr", "Sr", "Sr", "Sr", "Pb", "Pb", "Pb"], "cell": [[5.741, 0.0, 0.0], [0.0, 5.741, 0.0], [0.0, 0.0, 48.267008]], "positions": [[1.157797, 1.712685, 47.821449], [1.157797, 1.712685, 7.514912], [1.157797, 1.712685, 15.475383], [4.028297, 1.157815, 8.40603], [4.028297, 1.157815, 16.366501], [1.712703, 4.583185, 47.821449], [1.712703, 4.583185, 7.514912], [1.712703, 4.583185, 15.475383], [4.583203, 4.028315, 8.40603], [4.583203, 4.028315, 16.366501], [0.616204, 0.234391, 1.990118], [0.616204, 0.234391, 9.950589], [0.616204, 0.234391, 17.91106], [2.254296, 3.104891, 1.990118], [2.254296, 3.104891, 9.950589], [2.254296, 3.104891, 17.91106], [1.157797, 1.712685, 4.425795], [1.157797, 1.712685, 12.386266], [1.157797, 1.712685, 20.346737], [4.028297, 1.157815, 3.534676], [4.028297, 1.157815, 11.495147], [4.028297, 1.157815, 19.455618], [1.712703, 4.583185, 4.425795], [1.712703, 4.583185, 12.386266], [1.712703, 4.583185, 20.346737], [4.583203, 4.028315, 3.534676], [4.583203, 4.028315, 11.495147], [4.583203, 4.028315, 19.455618], [5.124796, 5.506609, 5.970354], [5.124796, 5.506609, 13.930825], [3.486704, 2.636109, 5.970354], [3.486704, 2.636109, 13.930825], [3.486704, 2.636109, 21.891296], [-0.0, -0.0, -0.0], [-0.0, -0.0, 7.960471], [-0.0, -0.0, 15.920942], [2.8705, 2.8705, 7.960471], [2.8705, 2.8705, 15.920942], [-0.0, -0.0, 3.980236], [-0.0, -0.0, 11.940707], [-0.0, -0.0, 19.901178], [2.8705, 2.8705, 3.980236], [2.8705, 2.8705, 11.940707], [2.8705, 2.8705, 19.901178], [2.931278, 5.481191, 1.990118], [2.931278, 5.481191, 9.950589], [2.931278, 5.481191, 17.91106], [5.680222, 2.610691, 1.990118], [5.680222, 2.610691, 9.950589], [5.680222, 2.610691, 17.91106], [2.809722, 0.259809, 5.970354], [2.809722, 0.259809, 13.930825], [0.060778, 3.130309, 5.970354], [0.060778, 3.130309, 13.930825], [0.060778, 3.130309, 21.891296], [1.287262, 1.582371, 23.605104], [1.287262, 1.582371, 31.720708], [1.287262, 1.582371, 39.836312], [4.112065, 1.24575, 24.17372], [4.112065, 1.24575, 32.289324], [4.112065, 1.24575, 40.404928], [4.112065, 1.24575, 0.253524], [1.628935, 4.49525, 23.666672], [1.628935, 4.49525, 31.782276], [1.628935, 4.49525, 39.89788], [4.453738, 4.158629, 24.235288], [4.453738, 4.158629, 32.350892], [4.453738, 4.158629, 40.466496], [4.453738, 4.158629, 0.315092], [0.378753, 0.066716, 25.949097], [0.378753, 0.066716, 34.064701], [0.378753, 0.066716, 42.180305], [2.495457, 2.912011, 25.949097], [2.495457, 2.912011, 34.064701], [2.495457, 2.912011, 42.180305], [1.287262, 1.582371, 28.29309], [1.287262, 1.582371, 36.408694], [1.287262, 1.582371, 44.524298], [4.112065, 1.24575, 27.724474], [4.112065, 1.24575, 35.840078], [4.112065, 1.24575, 43.955682], [1.628935, 4.49525, 28.231522], [1.628935, 4.49525, 36.347126], [1.628935, 4.49525, 44.46273], [4.453738, 4.158629, 27.662906], [4.453738, 4.158629, 35.77851], [4.453738, 4.158629, 43.894114], [5.362247, 5.674284, 21.891295], [5.362247, 5.674284, 30.006899], [5.362247, 5.674284, 38.122503], [5.362247, 5.674284, 46.238107], [3.245543, 2.828989, 30.006899], [3.245543, 2.828989, 38.122503], [3.245543, 2.828989, 46.238107], [0.0, 0.0, 23.920196], [0.0, 0.0, 32.0358], [0.0, 0.0, 40.151404], [2.8705, 2.8705, 23.920196], [2.8705, 2.8705, 32.0358], [2.8705, 2.8705, 40.151404], [2.8705, 2.8705, 0.0], [0.0, 0.0, 27.977998], [0.0, 0.0, 36.093602], [0.0, 0.0, 44.209206], [2.8705, 2.8705, 27.977998], [2.8705, 2.8705, 36.093602], [2.8705, 2.8705, 44.209206], [2.8963, 5.610401, 25.949097], [2.8963, 5.610401, 34.064701], [2.8963, 5.610401, 42.180305], [5.69795, 2.775096, 25.949097], [5.69795, 2.775096, 34.064701], [5.69795, 2.775096, 42.180305], [2.8447, 0.130599, 21.891295], [2.8447, 0.130599, 30.006899], [2.8447, 0.130599, 38.122503], [2.8447, 0.130599, 46.238107], [0.04305, 2.965904, 30.006899], [0.04305, 2.965904, 38.122503], [0.04305, 2.965904, 46.238107]]}, "structure_after_relaxing_A": {"symbols": ["O", "O", "O", "O", "O", "O", "O", "O", "O", "O", "O", "O", "O", "O", "O", "O", "O", "O", "O", "O", "O", "O", "O", "O", "O", "O", "O", "O", "O", "O", "O", "O", "O", "Zr", "Zr", "Zr", "Zr", "Zr", "Zr", "Zr", "Zr", "Zr", "Zr", "Zr", "Ca", "Ca", "Ca", "Ca", "Ca", "Ca", "Ca", "Ca", "Ca", "Ca", "Ca", "O", "O", "O", "O", "O", "O", "O", "O", "O", "O", "O", "O", "O", "O", "O", "O", "O", "O", "O", "O", "O", "O", "O", "O", "O", "O", "O", "O", "O", "O", "O", "O", "O", "O", "O", "O", "O", "O", "O", "Sn", "Sn", "Sn", "Sn", "Sn", "Sn", "Sn", "Sn", "Sn", "Sn", "Sn", "Sn", "Sn", "Sr", "Sr", "Sr", "Pb", "Pb", "Pb", "Sr", "Sr", "Sr", "Sr", "Pb", "Pb", "Pb"], "cell": [[5.741, 0.0, 0.0], [0.0, 5.741, 0.0], [0.0, 0.0, 48.267008]], "positions": [[1.216749, 1.695931, 47.955804], [1.157797, 1.712685, 7.514912], [1.160693, 1.71148, 15.461498], [4.028297, 1.157815, 8.40603], [4.023516, 1.159191, 16.372136], [1.726467, 4.580387, 47.99561], [1.712703, 4.583185, 7.514912], [1.7093, 4.585614, 15.483437], [4.583203, 4.028315, 8.40603], [4.582164, 4.033799, 16.376176], [0.578273, 0.231086, 1.999454], [0.616204, 0.234391, 9.950589], [0.606177, 0.265632, 17.910385], [2.286445, 3.07682, 1.995927], [2.254296, 3.104891, 9.950589], [2.256321, 3.087311, 17.903576], [1.16094, 1.698604, 4.427603], [1.157797, 1.712685, 12.386266], [1.103798, 1.770278, 20.332822], [4.010276, 1.129162, 3.535954], [4.028297, 1.157815, 11.495147], [4.006563, 1.167993, 19.50629], [1.711792, 4.570236, 4.415919], [1.712703, 4.583185, 12.386266], [1.69803, 4.595027, 20.223738], [4.610015, 3.994388, 3.549647], [4.583203, 4.028315, 11.495147], [4.547039, 4.066789, 19.483278], [5.11824, 5.502004, 5.974125], [5.124796, 5.506609, 13.930825], [3.491654, 2.628138, 5.971397], [3.486704, 2.636109, 13.930825], [3.397428, 2.797403, 21.929568], [0.022721, -0.026276, 0.020357], [0.0, 0.0, 7.960471], [-0.004698, 0.011221, 15.91944], [2.8705, 2.8705, 7.960471], [2.870759, 2.872191, 15.917808], [-0.012699, -0.006176, 3.990975], [0.0, 0.0, 11.940707], [0.007608, 0.014313, 19.889173], [2.881875, 2.864673, 3.985916], [2.8705, 2.8705, 11.940707], [2.835391, 2.873848, 19.892905], [2.903073, 5.495, 1.948621], [2.931278, 5.481191, 9.950589], [2.921453, 5.480245, 17.927429], [5.690031, 2.608372, 1.969385], [5.680222, 2.610691, 9.950589], [5.673458, 2.637887, 17.940695], [2.802196, 0.257593, 5.962563], [2.809722, 0.259809, 13.930825], [0.064298, 3.125841, 5.962134], [0.060778, 3.130309, 13.930825], [0.03677, 3.122285, 21.979069], [1.204029, 1.653473, 23.530844], [1.287262, 1.582371, 31.720708], [1.291258, 1.583544, 39.837323], [4.058403, 1.196591, 24.210012], [4.112065, 1.24575, 32.289324], [4.11814, 1.254629, 40.405323], [4.066366, 1.228812, 0.380545], [1.607668, 4.474837, 23.612355], [1.628935, 4.49525, 31.782276], [1.628241, 4.497546, 39.892489], [4.491374, 4.110513, 24.247507], [4.453738, 4.158629, 32.350892], [4.453751, 4.16579, 40.463549], [4.517635, 4.088684, 0.428678], [0.399338, 0.053285, 25.943889], [0.378753, 0.066716, 34.064701], [0.385916, 0.069701, 42.177745], [2.484509, 2.924443, 25.943964], [2.495457, 2.912011, 34.064701], [2.494832, 2.925272, 42.179816], [1.296096, 1.568946, 28.303087], [1.287262, 1.582371, 36.408694], [1.299944, 1.592163, 44.521462], [4.111829, 1.238036, 27.725364], [4.112065, 1.24575, 35.840078], [4.125398, 1.273189, 43.929979], [1.62511, 4.484591, 28.234815], [1.628935, 4.49525, 36.347126], [1.638292, 4.509745, 44.470034], [4.44991, 4.158707, 27.663517], [4.453738, 4.158629, 35.77851], [4.446508, 4.18187, 43.880243], [5.321097, 5.534281, 21.93228], [5.363495, 5.67279, 30.006948], [5.362247, 5.674284, 38.122503], [5.373312, 5.756526, 46.222958], [3.246165, 2.826994, 30.006467], [3.245543, 2.828989, 38.122503], [3.273353, 2.801012, 46.253421], [-0.012601, 0.014571, 23.925398], [0.0, 0.0, 32.0358], [0.00213, 0.004444, 40.149292], [2.870004, 2.862092, 23.91314], [2.8705, 2.8705, 32.0358], [2.870819, 2.876019, 40.152017], [2.865078, 2.88144, 0.035057], [0.002777, -0.002793, 27.977589], [0.0, 0.0, 36.093602], [0.001195, 0.00615, 44.20095], [2.869722, 2.860043, 27.976831], [2.8705, 2.8705, 36.093602], [2.882051, 2.889475, 44.211323], [2.902542, 5.574575, 25.975481], [2.8963, 5.610401, 34.064701], [2.898813, 5.622365, 42.174297], [5.697391, 2.783783, 25.941077], [5.69795, 2.775096, 34.064701], [5.696077, 2.784233, 42.172558], [2.838756, 0.181565, 21.954565], [2.846068, 0.12541, 30.008606], [2.8447, 0.130599, 38.122503], [2.853951, 0.172975, 46.211003], [0.044216, 2.961621, 30.006182], [0.04305, 2.965904, 38.122503], [0.061985, 2.917371, 46.212924]]}}, "run_times": ["r²SCAN relaxation of a strained layer in the DFT code, 4 runs (20 atoms): 23 to 153 s each on 16 vCPUs (AMD EPYC, Intel Xeon).", "r²SCAN bands and permittivity of a strained layer in the DFT code, 2 runs (20 atoms): 76 to 144 s each on 16 vCPUs (AMD EPYC, Intel Xeon).", "r²SCAN, HSE06, dielectric-dependent hybrid and spin–orbit levels of a strained layer in the DFT code, 2 runs (20 atoms): 124 to 219 s each on 16 vCPUs (AMD EPYC, Intel Xeon).", "r²SCAN relaxation of the superlattice (120 atoms): 224 s on 16 vCPUs (AMD EPYC)."]}